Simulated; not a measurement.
{"formula": "SrF2", "space_group": "Fm-3m", "property": "band gap under pressure", "method": {"name": "r²SCAN, from cells of slightly less and more volume with the shape and atoms relaxed, at 0 K", "program": "dft", "known_error": "In our tests of r²SCAN on nine mostly stiff crystals without moments, the gap's dE/d ln V was on average 1.0 eV from the measured one and its dE/dP 7 meV per GPa, though a soft crystal's error per GPa can be many times that."}, "notes": ["The remaining notes are on the crystal's structure and ground state.", "The gap of a halide in r²SCAN is typically 25 to 35% too narrow, by our tests."], "structure": {"cell": {"a": 5.791}, "sites": [["Sr", "4a", 0, 0, 0], ["F", "8c", 0.25, 0.25, 0.25]], "relaxed_in": "r²SCAN", "starting_structure": "a calculated one from the Materials Project"}, "values": {"gap_slope_with_pressure_meV_per_GPa": 73.6, "gap_slope_with_log_volume_eV": -5.47, "least_direct_gap_slope_with_log_volume_eV": -5.36, "hydrostatic_bulk_modulus_GPa": 74.4}, "measured": ["The measured bulk modulus is 71.4 GPa, at 298 K, by ultrasonic pulse superposition, on a single crystal (Jones, thesis, 1976).", "Crystals usually soften as they warm, so a modulus that is measured at room temperature tends to lie below the true one at 0 K.", "Measured: bulk modulus 69.9 GPa (300 K, from single-crystal elastic constants).", "Measured: bulk modulus 69.87 GPa (fluorite, 300 K, adiabatic, ultrasonic pulse).", "Measured: bulk modulus 69 GPa."], "ground_state": {"method": "r²SCAN", "program": "dft", "energy_above_hull_meV_per_atom": 0, "band_gap_eV": 7.6, "magnetic_order": "none"}, "notes_on_the_results": {"notes": ["With 2% less and more volume (steps of 0.02 in ln V), and the shape and atoms relaxed, the pressure changes by +1.56 and −1.42 GPa, which is a bulk modulus of 74.4 GPa.", "The r²SCAN gap changes by +110 meV when squeezed and by −109 meV when stretched, so dE/d ln V is −5.47 eV and dE/dP is 73.6 meV per GPa.", "The least direct gap changes by +108 meV when squeezed and by −106 meV when stretched, so its dE/d ln V is −5.36 eV and its dE/dP is 72.0 meV per GPa.", "The remaining notes are on the crystal's structure and ground state.", "The crystal's relaxation began in space group Pnma with 12 atoms in the primitive cell, and ended within 0.03 Å of the higher symmetry of space group Fm-3m."]}, "run_times": {"this_property": ["r²SCAN relaxation in a fixed cell, 3 runs (3 atoms, 9×9×9 k-mesh, 1 step): 6 s each on 4 vCPUs (AMD EPYC), summing to 18 s.", "r²SCAN single point with band energies, 3 runs (3 atoms, 6×6×6 k-mesh, bands at 33 k-points): 4 s each on 4 vCPUs (AMD EPYC), summing to 12 s.", "Together these used 2.0 vCPU-minutes."]}}